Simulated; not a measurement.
{"formula": "Cr2CoP3", "space_group": "Pm", "property": "magnetic ground state among collinear orders", "method": {"name": "r²SCAN", "program": "dft", "known_error": "On metals of V to Ni other than oxides and halides in our tests, it told rightly whether a magnet has a net moment or is an antiferromagnet in 82 of 96, made strong magnets' net moments 14% too large on average, and gave moments to 13 of 22 that have no magnetic order. Its competing phases and elements may have used any of our builds. Put on one zero, their energies agreed within 0.13 meV per atom in nine of ten, but about one magnetic run in fifty ended in another state."}, "notes": ["The moments are spins alone, and a site's is that within a sphere whose radius is about 0.4 of its atom's shortest bond.", "A label such as Cr1 counts that element's sites, in the structure's order.", "r²SCAN puts the magnetic metals Cr, Fe and Co too low in energy beside many of their compounds, so one that has been made can seem unstable, most of all where that element is among its competing phases.", "Plain r²SCAN's moments in the antiferromagnetic metals that we tested were about right where the measured ones are large, but 1 to 2 μB too high where those are about 2 μB or less. Plain r²SCAN also gives moments, small or large, to many metals that have no magnetic order."], "caution": "Some of these results are doubtful; see the notes after them.", "structure": {"cell": {"a": 5.267, "b": 3.2, "c": 17.644, "beta": 90.2}, "sites": [["Cr", "1a", 0, 0, 0], ["Cr", "1a", 0.0055, 0, 0.3254], ["Cr", "1a", 0.0013, 0, 0.663], ["Cr", "1a", 0.5008, 0, 0.0332], ["Cr", "1a", 0.507, 0, 0.359], ["Cr", "1a", 0.504, 0, 0.6958], ["Cr", "1b", 0.9949, 0.5, 0.5279], ["Cr", "1b", 0.993, 0.5, 0.8654], ["Co", "1b", 0.5011, 0.5, 0.4967], ["Co", "1b", 0.5002, 0.5, 0.8342], ["Co", "1b", 0.5006, 0.5, 0.1636], ["Co", "1b", 1, 0.5, 0.1953], ["P", "1a", 0.1886, 0, 0.1244], ["P", "1a", 0.2043, 0, 0.4526], ["P", "1a", 0.2004, 0, 0.7893], ["P", "1a", 0.6799, 0, 0.9095], ["P", "1a", 0.6823, 0, 0.5718], ["P", "1a", 0.6927, 0, 0.2335], ["P", "1b", 0.3126, 0.5, 0.2806], ["P", "1b", 0.3094, 0.5, 0.6177], ["P", "1b", 0.308, 0.5, 0.9552], ["P", "1b", 0.8117, 0.5, 0.0776], ["P", "1b", 0.8112, 0.5, 0.4053], ["P", "1b", 0.8091, 0.5, 0.7423]], "relaxed_in": "r²SCAN", "starting_structure": "a calculated one from the Materials Project"}, "values": {"magnetic_order": "antiferromagnetic", "kind_of_order_is_decided_in_this_method": true, "net_moment_μB_per_formula_unit": 0.0, "site_moments_μB": {"Cr1": [1.51, -1.51], "Cr2": [1.91, -1.91], "Cr3": [1.74, -1.74], "Cr4": [1.69, -1.69], "Cr5": [1.88, -1.88], "Cr6": [1.79, -1.79], "Cr7": [1.74, -1.74], "Cr8": [1.79, -1.79], "Co1": [0.58, -0.58], "Co2": [0.71, -0.71], "Co3": [0.18, -0.18], "Co4": [0.15, -0.15], "P1": [0.06, -0.06], "P2": [0.05, -0.05], "P3": [0.05, -0.05], "P4": [0.06, -0.06], "P5": [0.06, -0.06], "P6": [0.06, -0.06], "P8": [0.04, -0.04], "P9": [0.04, -0.04]}, "list_of_orders": [{"order": "the ground state's order (spins opposed in none of the Co2–Cr8 pairs at 2.65 Å, none of the Cr1–Cr4 pairs at 2.70 Å, half of the Cr1–Cr8 pairs at 2.86 Å, all of the Cr1–Cr2 pairs at 5.74 Å and none of the Cr7–Cr8 pairs at 5.95 Å)", "energy_meV_per_magnetic_atom": -43}, {"order": "spins opposed in none of the Co2–Cr8 pairs at 2.65 Å, none of the Cr1–Cr4 pairs at 2.70 Å, half of the Cr1–Cr8 pairs at 2.86 Å, all of the Cr1–Cr2 pairs at 5.74 Å and all of the Cr7–Cr8 pairs at 5.95 Å", "energy_meV_per_magnetic_atom": -42}, {"order": "spins opposed in none of the Co2–Cr8 pairs at 2.65 Å, none of the Cr1–Cr4 pairs at 2.70 Å, half of the Cr1–Cr8 pairs at 2.86 Å, none of the Cr1–Cr2 pairs at 5.74 Å and none of the Cr7–Cr8 pairs at 5.95 Å", "energy_meV_per_magnetic_atom": -36}, {"order": "parallel spins (0.3 μB on Co)", "energy_meV_per_magnetic_atom": 0}, {"order": "spins opposed in all of the Co2–Cr8 pairs at 2.65 Å, all of the Cr1–Cr4 pairs at 2.70 Å, all of the Cr1–Cr8 pairs at 2.86 Å, all of the Cr1–Cr2 pairs at 5.74 Å and all of the Cr7–Cr8 pairs at 5.95 Å (0.5 μB on Co)", "energy_meV_per_magnetic_atom": 41}]}, "ground_state": {"method": "r²SCAN", "program": "dft", "energy_above_hull_meV_per_atom": 48}, "notes_on_the_results": {"notes": ["By their coarse meshes of k-points, the list's energies can be several meV off.", "Spins are parallel out to 2.73 Å, and opposed in half of the Cr1–Cr8 pairs at 2.86 Å and in half of the Cr3–Cr7 pairs at 2.87 Å. That leaves out the Co atoms with smaller moments.", "This is the lowest state found from 65 collinear starts. The list's distances and energies, per magnetic atom, are from rougher runs with fewer k-points, on one structure close to the final one. With the two compared states relaxed and with the full k-points, this state lies 27 meV per magnetic atom below parallel spins. The list leaves out further states, from −5.2 up. The atoms that count as magnetic here are all of the Cr and half of the Co.", "In its magnetic order, a distortion shifts atoms by up to 0.03 Å, which is averaged out in the structure that is given."]}}